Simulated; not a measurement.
{"formula": "YPtAl3", "space_group": "Pnma", "property": "Bader charges", "method": {"name": "r²SCAN, with Bader's analysis of the density", "program": "our DFT code", "known_error": "In our tests on over 100 crystals, our DFT code's and VASP's mean charges of an element differed by 0.01 e in the median, and by about 0.3 e at most, in perchlorates, where our DFT code's match a calculation with all the electrons."}, "notes": ["Sites are numbered by element in the order of the structure's list, and are given only where an element's atoms differ by 0.05 e or more.", "A Bader charge is not an oxidation state: in a salt it's usually smaller, and in an alloy it also counts how the atoms share the space.", "Our own script averages the atoms' charges, and gives any maximum of the density on a bond between two like atoms of a non-metal or metalloid to those atoms.", "Electrons between the atoms, as in an electride, count as an atom's unless the density has a maximum there.", "The values leave out spin–orbit coupling."], "values": {"mean_charges_e": {"Y": 1.54, "Pt": -4.48, "Al": 0.98}, "charges_of_unlike_sites_e": {"Al1": 1.42, "Al2": 0.55, "Al3": 0.98}, "mean_basin_volumes_Å3": {"Y": 17.1, "Pt": 37.4, "Al": 13.3}}, "structure": {"cell": {"a": 8.309, "b": 4.175, "c": 10.867}, "sites": [["Y", "4c", 0.1879, 0.25, 0.0136], ["Pt", "4c", 0.1035, 0.25, 0.3559], ["Al", "4c", 0.059, 0.25, 0.586], ["Al", "4c", 0.3556, 0.25, 0.7184], ["Al", "4c", 0.389, 0.25, 0.2968]], "relaxed_in": "r²SCAN", "starting_structure": "a calculated one from the Alexandria database"}, "ground_state": {"method": "r²SCAN", "program": "our DFT code", "energy_above_hull_meV_per_atom": 62, "magnetic_order": "none"}, "run_times": {"this_property": ["Our DFT code, r²SCAN single point with Bader charges (20 atoms, 240 k-points): 27 s on 16 vCPUs (Intel Xeon)."]}}